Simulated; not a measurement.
{"formula": "WBr2Cl2", "space_group": "C2/m", "property": "Bader charges", "method": {"name": "r²SCAN+U+rVV10 (U = 3 eV on W), with Bader's analysis of the density", "program": "our DFT code", "known_error": "In our tests on over 100 crystals, our DFT code's and VASP's mean charges of an element differed by 0.01 e in the median, and by about 0.3 e at most, in perchlorates, where our DFT code's match a calculation with all the electrons."}, "notes": ["A Bader charge is not an oxidation state: in a salt it's usually smaller, and in an alloy it also counts how the atoms share the space.", "Our own script averages the atoms' charges, and gives any maximum of the density on a bond between two like atoms of a non-metal or metalloid to those atoms.", "The values leave out spin–orbit coupling.", "The remaining notes are on the crystal's structure and ground state.", "The magnetic orders were compared without spin–orbit coupling, which is strong on W, and can change which is lowest.", "r²SCAN+U+rVV10 can choose the wrong magnetic order, or give one to a crystal that really has none.", "With a U, an order of the d orbitals can distort a crystal far more than it really does."], "caution": "The crystal's structure or ground state is in some doubt; see the notes after the results.", "structure": {"cell": {"a": 8.933, "b": 8.111, "c": 3.71, "beta": 91.45}, "sites": [["W", "2a", 0, 0, 0], ["Br", "4i", 0.2046, 0, 0.5044], ["Cl", "4g", 0, 0.2858, 0]], "relaxed_in": "r²SCAN+U+rVV10 (U = 3 eV on W)", "starting_structure": "a calculated one, made by putting other elements into a structure from the Materials Project or the Crystallography Open Database and relaxing it with the learned potential PET-OMat"}, "values": {"mean_charges_e": {"W": 1.94, "Br": -0.43, "Cl": -0.54}, "mean_basin_volumes_Å3": {"W": 13.9, "Br": 30.8, "Cl": 29.4}}, "ground_state": {"method": "r²SCAN+U+rVV10", "program": "our DFT code", "energy_above_hull_meV_per_atom": 23, "magnetic_order": "antiferromagnetic"}, "notes_on_the_results": {"notes": ["The remaining notes are on the crystal's structure and ground state.", "The crystal's relaxation began in space group Immm with 10 atoms in the primitive cell, and didn't keep that symmetry.", "A U works against bonds between atoms of Mo or W, and favours moments in their place. In this crystal, atoms of Mo or W have moments, and their polyhedra share edges or faces. Not all such neighbours really bond. But if these do, their moments, their couplings and the gap may be false, and a form with shorter bonds may be more stable.", "The gap in r²SCAN+U+rVV10 may be too narrow, but a U on Mo or W can also open a gap in a crystal that is really a metal."]}, "run_times": {"this_property": ["Our DFT code, r²SCAN+U+rVV10 single point with Bader charges (10 atoms, 144 k-points, spin-polarised): 41 s on 16 vCPUs (Intel Xeon)."]}}